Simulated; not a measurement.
{"what": "The passage of one Mn atom through monolayer 1T-ZrS₂ with one S vacancy in the upper face.", "series": ["Metals through monolayer 1T-ZrS₂ with one S vacancy in the upper face (the metal changes)", "Mn through openings in monolayer 1T-ZrS₂ (the opening changes)", "Mn through sheets with one chalcogen vacancy in the upper face (the sheet changes)"], "method": "Plane-wave PAW DFT in our DFT code, with a smooth cutoff about 480 eV, Gaussian smearing of 0.01 eV, a dipole correction and a search for lower electronic states at each minimum and top. Structures, and every value that names no other method, are from r²SCAN+rVV10 on Γ alone, at its own lattice constant. The values of HSE06+rVV10, rev-vdW-DF2, RPBE are single points at those structures, and not their own minima or saddles. HSE06's rVV10 has our DFT code's own fitted damping. RPBE has no dispersion. Each value under energies includes the change that r²SCAN+rVV10 gave on a Γ-centred 3×3 k-mesh. The periodic cell is neutral, with one guest, and the sheet free-standing, with no substrate, metal film or field. Energies are static, with no zero-point or thermal terms, and with collinear spin and no spin–orbit coupling.", "search": "The learned potential PET-MAD-S 1.6 proposed the structures: it dropped the atom on up to ten spots of each face (or of one, where they're alike) and put it at 16 random places in the sheet, all within 2.7 Å of the defect's middle, and relaxed 15 ways through, of which 3 had their minima relaxed in DFT. The minima and tops given here were then relaxed in r²SCAN+rVV10, with every atom free and the cell fixed, the tops by a climbing elastic band. The atom was also dropped into the widest channel in r²SCAN+rVV10 itself. The path is the lowest over all those hops, which may be joined through copies by symmetry. Hops that looked far lower than the highest weren't climbed. No path was tried on which the atom stays behind in place of one of the sheet's, so a lower route may exist.", "lab_check": "The barriers are unchecked, as we found no measured one for a metal's passage through a known opening. Against related measurements, mostly on supported sheets or bulk crystals, r²SCAN+rVV10 missed two of our marks. Taking a top under the free atom's energy plus 0.3 eV as passable, it gave 4 of 5 reported outcomes (3 of them inferred with DFT's help), but not the only one that was blocked, Au at bilayer silica. For K on graphene it gave a binding 46% (0.46 eV) stronger, and a height just over 7% lower, than those on graphite, against marks of 25% and 7%. It met our marks on 6 bond lengths in graphene's holes (1.2% off on average; 4 are EXAFS fits of N-doped carbon powders) and on adatoms' sites and magnetism (5 of 6 right, but not Co's site).", "known_errors": "The search can miss a lower path or minimum. A second one, with other random starts and twice the effort, moved 5 of 58 random cases' barriers by over 0.1 eV: one down by 0.4 eV (53%), and four up by 8 to 14%. Another learned potential led DFT to a barrier over 0.1 eV lower in 2 of 27 (by 4 to 5%), and to such a deeper minimum in 1 of 28 (by 7% of its binding). Cells about twice as large moved 10 barriers by 0.05 eV on average (1.5% of their mean, but 45% of the smallest), and their binding energies by up to 7%, though the cases that depend most on the k-mesh weren't among them. In 4 cases VASP, on the same structures, differed by up to 0.02 eV in the barrier (at most 8%) and up to 0.13 eV in the binding energy (29% of that one).", "definitions": "A minimum counts if the guest has pulled none of the sheet's atoms from its place and lies within 3.5 Å of the defect's axis, or else only where no other was found. A landing is the lowest such one that an atom dropped from that side relaxed into, which can lie within the sheet, or at which the proposed paths stopped at over 1.9 Å from the middle on that side, if the way from there has the same top. A barrier is the path's top over that landing, so it leaves out the energy to get away again afterwards. The binding energy is the free atom's and the empty sheet's, less that of the deepest minimum that counts, which needn't lie on the path. A height is over the sheet's middle plane, as that lies about the atom. The solid metal is Mn started in its antiferromagnetic γ form, which in r²SCAN+rVV10 slides to bcc.", "empty_sheet": {"cell": "Zr16S31", "unstrained_lattice_constant_A": 3.678, "faces_are_alike": false, "widest_straight_channel_radius_to_the_nuclei_A": 2.06, "cell_moment_muB": {"r²SCAN+rVV10": 0.0, "HSE06+rVV10": 0.0, "rev-vdW-DF2": 0.0, "RPBE": 0.0}, "highest_filled_and_lowest_empty_level_from_the_upper_vacuum_eV": {"r²SCAN+rVV10": [-5.3, -5.15], "HSE06+rVV10": [-5.33, -5.0]}, "about": "This is the lowest form that was found from starts near the plain cut. One whose atoms have hopped to other sites could be lower.", "largest_move_as_the_opening_relaxed_A": 0.44}, "free_atom_moment_muB": {"r²SCAN+rVV10": 5.0, "HSE06+rVV10": 5.0, "rev-vdW-DF2": 5.0, "RPBE": 5.0}, "energies": {"barrier_from_above_eV": {"r²SCAN+rVV10": 1.86, "HSE06+rVV10": 1.94, "rev-vdW-DF2": 1.45, "RPBE": 1.56}, "barrier_from_below_eV": {"r²SCAN+rVV10": 2.23, "HSE06+rVV10": 2.01, "rev-vdW-DF2": 2.17, "RPBE": 2.18}, "binding_energy_eV": {"r²SCAN+rVV10": 3.03, "HSE06+rVV10": 2.43, "rev-vdW-DF2": 3.26, "RPBE": 2.69}, "top_over_the_free_atom_eV": {"r²SCAN+rVV10": -0.8, "HSE06+rVV10": -0.42, "rev-vdW-DF2": -1.09, "RPBE": -0.51}, "deepest_minimum_over_the_solid_metal_eV": {"r²SCAN+rVV10": 0.42}, "top_over_the_solid_metal_eV": {"r²SCAN+rVV10": 2.65}, "deepest_minimum_over_an_adatom_on_the_perfect_sheet_eV": {"r²SCAN+rVV10": -0.23, "HSE06+rVV10": -0.11, "rev-vdW-DF2": -0.31, "RPBE": -0.21}, "top_over_an_adatom_on_the_perfect_sheet_eV": {"r²SCAN+rVV10": 2.0, "HSE06+rVV10": 1.91, "rev-vdW-DF2": 1.86, "RPBE": 1.98}}, "agreement": {"barrier_from_above": "The 4 functionals span 0.49 eV (26% of r²SCAN+rVV10's value), and agree on the sign.", "binding_energy": "The 4 functionals span 0.83 eV (27% of r²SCAN+rVV10's value), and agree on the sign.", "top_over_the_free_atom": "The 4 functionals span 0.67 eV (84% of r²SCAN+rVV10's value), and agree on the sign."}, "rates": {"about": "log₁₀ of the passages a second of an atom at the upper landing, by Arrhenius's law with an assumed, and not calculated, attempt frequency of 10¹³ per second. It leaves out getting away on the far side, and the atom's leaving by easier ways.", "at_100_C": {"r²SCAN+rVV10": -12.1, "HSE06+rVV10": -13.2, "rev-vdW-DF2": -6.6, "RPBE": -8.1, "spread_in_decades": 6.6}, "at_400_C": {"r²SCAN+rVV10": -0.9, "HSE06+rVV10": -1.5, "rev-vdW-DF2": 2.1, "RPBE": 1.3, "spread_in_decades": 3.7}}, "landing_from_above": {"height_A": 2.06, "nearest_neighbours_A": {"S": [2.38, 2.38], "Zr": [2.97, 2.97]}, "guest_hirshfeld_moment_muB": 4.4, "guest_bader_charge_e": 0.49, "largest_move_of_a_sheet_atom_A": 0.29, "cell_moment_muB": {"r²SCAN+rVV10": 3.0, "HSE06+rVV10": 3.0, "rev-vdW-DF2": 3.0, "RPBE": 3.0}, "about_the_moments": "On the finer k-mesh r²SCAN+rVV10 gives the cell 3.22 μB, so these moments, and the splitting of any levels, come partly from the coarser one.", "highest_filled_and_lowest_empty_level_from_the_upper_vacuum_eV": {"r²SCAN+rVV10": [-5.11, -4.91], "HSE06+rVV10": [-5.16, -4.73]}}, "landing_from_below": {"height_A": -1.81, "nearest_neighbours_A": {"S": [2.24, 2.25, 2.25], "Zr": [2.87, 2.87, 2.87]}, "guest_hirshfeld_moment_muB": 3.31, "guest_bader_charge_e": 0.59, "largest_move_of_a_sheet_atom_A": 0.23, "cell_moment_muB": {"r²SCAN+rVV10": 1.0, "HSE06+rVV10": 1.0, "rev-vdW-DF2": 1.0, "RPBE": 1.0}, "about_the_moments": "On the finer k-mesh r²SCAN+rVV10 gives the cell 1.44 μB, so these moments, and the splitting of any levels, come partly from the coarser one.", "highest_filled_and_lowest_empty_level_from_the_upper_vacuum_eV": {"r²SCAN+rVV10": [-5.42, -5.23], "HSE06+rVV10": [-5.49, -5.09]}}, "top_of_the_path": {"height_A": 0.99, "nearest_neighbours_A": {"S": [2.33, 2.38, 2.47], "Zr": [2.8, 2.83, 2.93]}, "guest_hirshfeld_moment_muB": 3.98, "guest_bader_charge_e": 0.76, "sheet_bonds_opened": ["S–Zr from 2.54 to 3.74 Å"], "largest_move_of_a_sheet_atom_A": 1.31, "cell_moment_muB": {"r²SCAN+rVV10": 3.0, "HSE06+rVV10": 3.0, "rev-vdW-DF2": 3.0, "RPBE": 3.0}, "about_the_moments": "On the finer k-mesh r²SCAN+rVV10 gives the cell 3.22 μB, so these moments, and the splitting of any levels, come partly from the coarser one.", "highest_filled_and_lowest_empty_level_from_the_upper_vacuum_eV": {"r²SCAN+rVV10": [-5.24, -5.05], "HSE06+rVV10": [-5.28, -4.89]}, "energy_of_bending_the_sheet_alone_eV": 2.18}, "lower_minimum_away_from_the_opening": {"under_the_deepest_that_counts_eV": 0.12, "height_A": 2.23, "from_the_axis_A": 4.25, "nearest_neighbours_A": {"S": [2.26, 2.27, 2.27], "Zr": [2.97, 3.02, 3.02]}}, "path": {"about": "From above to below, in r²SCAN+rVV10, without the finer mesh. Energies count from the landing from above, and the images' include the smearing's entropy.", "steps": [{"minimum_eV": 0.0, "height_A": 2.06, "nearest_neighbours_A": {"S": [2.38, 2.38], "Zr": [2.97, 2.97]}}, {"hop": "climbed", "top_eV": 1.73, "images_height_A": [2.06, 1.42, 0.99, 0.65, -0.81, -1.99, -2.54, -2.61, -1.81], "images_eV": [0.0, 0.56, 1.73, 1.52, 0.93, 1.01, 0.69, 0.73, -0.35], "images_cell_moment_muB": [3.0, 3.0, 3.0, 1.0, 1.0, 1.0, 1.0, 1.0, 1.0], "its_dips_relaxed": [{"minimum_eV": 0.83, "height_A": -0.92, "nearest_neighbours_A": {"S": [2.27, 2.34, 2.37, 2.53], "Zr": [2.82, 3.15]}}]}, {"minimum_eV": -0.35, "height_A": -1.81, "nearest_neighbours_A": {"S": [2.24, 2.25, 2.25], "Zr": [2.87, 2.87, 2.87]}}], "crosses_this_far_from_the_axis_A": 1.7, "higher_paths_tops_eV": [2.03, 2.42]}, "structures": {"about": "Cartesian positions in Å, from r²SCAN+rVV10, of the guest and of 24 of the sheet's atoms about its way.", "cell": [[14.714, 0.0, 0.0], [-7.357, 12.742, 0.0], [0.0, 0.0, 17.0]], "empty": ["Zr -2.12 1.22 -0.30", "S -1.79 -1.03 -1.42", "Zr -3.71 4.32 0.07", "S -1.84 3.08 1.37", "S -3.85 2.22 -1.59", "Zr 0.00 -2.44 -0.30", "S 1.75 -3.13 1.37", "S 0.00 -4.44 -1.59", "Zr 2.12 1.22 -0.30", "S 3.59 0.05 1.37", "S 1.79 -1.03 -1.42", "Zr 0.00 4.25 0.01", "S 1.84 3.08 1.37", "S 0.00 2.06 -1.42", "S 0.00 6.35 1.46", "S -1.85 5.32 -1.41", "Zr 3.68 -2.12 0.01", "Zr 5.59 1.06 0.07", "Zr 3.71 4.32 0.07", "S 3.85 2.22 -1.59", "S 1.85 5.32 -1.41", "S -3.59 0.05 1.37", "Zr -3.68 -2.12 0.01", "S -1.75 -3.13 1.37"], "landing_from_above": ["Mn 0.00 1.56 1.83", "Zr -1.93 1.11 -0.39", "S -1.80 -1.11 -1.53", "Zr -3.67 4.23 0.07", "S -1.77 3.09 1.40", "S -3.82 2.23 -1.50", "Zr 0.00 -2.34 -0.20", "S 1.77 -3.10 1.43", "S 0.00 -4.39 -1.42", "Zr 1.92 1.11 -0.39", "S 3.51 0.04 1.34", "S 1.80 -1.11 -1.53", "Zr 0.00 4.29 -0.14", "S 1.77 3.09 1.40", "S 0.00 2.19 -1.68", "S 0.00 6.32 1.43", "S -1.90 5.35 -1.46", "Zr 3.69 -2.13 0.00", "Zr 5.53 1.08 0.09", "Zr 3.67 4.23 0.07", "S 3.82 2.23 -1.51", "S 1.90 5.35 -1.46", "S -3.51 0.04 1.34", "Zr -3.69 -2.13 0.00", "S -1.77 -3.09 1.43"], "landing_from_below": ["Mn 0.00 0.00 -1.94", "Zr -2.00 1.16 -0.25", "S -1.92 -1.11 -1.59", "Zr -3.68 4.29 0.07", "S -1.82 3.09 1.40", "S -3.78 2.18 -1.54", "Zr 0.00 -2.31 -0.25", "S 1.76 -3.12 1.40", "S 0.00 -4.37 -1.54", "Zr 2.00 1.16 -0.25", "S 3.58 0.04 1.40", "S 1.92 -1.11 -1.59", "Zr 0.00 4.23 0.00", "S 1.82 3.09 1.40", "S 0.00 2.22 -1.59", "S 0.00 6.33 1.47", "S -1.87 5.33 -1.40", "Zr 3.66 -2.12 0.00", "Zr 5.55 1.05 0.07", "Zr 3.68 4.29 0.07", "S 3.78 2.18 -1.54", "S 1.87 5.33 -1.40", "S -3.58 0.04 1.40", "Zr -3.66 -2.11 0.00", "S -1.76 -3.12 1.40"], "top_of_the_path": ["Mn 0.10 1.73 0.91", "Zr -2.10 1.10 -0.76", "S -1.72 -1.23 -1.61", "Zr -3.71 4.21 -0.09", "S -1.84 2.99 1.13", "S -3.96 2.30 -1.79", "Zr -0.07 -2.37 0.02", "S 1.68 -3.31 1.66", "S 0.06 -4.30 -1.41", "Zr 2.87 1.32 0.77", "S 4.29 -0.20 2.04", "S 1.61 -0.53 -0.24", "Zr -0.08 4.36 -0.37", "S 1.69 3.42 1.43", "S 0.03 2.14 -1.53", "S -0.01 6.34 1.28", "S -2.01 5.43 -1.58", "Zr 3.67 -2.13 0.51", "Zr 5.74 0.99 0.04", "Zr 3.64 4.33 -0.24", "S 3.78 2.06 -1.39", "S 1.84 5.38 -1.70", "S -3.49 0.05 1.10", "Zr -3.72 -2.13 -0.21", "S -1.93 -3.15 1.41"]}, "run_times": ["relaxation with r²SCAN+rVV10 in our DFT code (3 atoms): 7 s on 8 vCPUs (AMD EPYC).", "starting structures, relaxed by the learned potential PET-MAD-S 1.6 (47 atoms): 32 s on 4 vCPUs (AMD EPYC).", "r²SCAN+rVV10 relaxations in our DFT code, with searches for lower electronic states, 29 runs (47 to 48 atoms): 45 to 438 s each on 16 vCPUs (AMD EPYC, Intel Xeon).", "a search for resting places and paths, by the learned potential PET-MAD-S 1.6 (48 atoms): 664 s on 8 vCPUs (Intel Xeon).", "r²SCAN+rVV10 climbing elastic band in our DFT code, with a search for lower electronic states at its top, 6 runs (48 atoms): 229 to 856 s each on 16 vCPUs (AMD EPYC).", "single points in our DFT code, with searches for lower electronic states, by r²SCAN+rVV10, rev-vdW-DF2, RPBE, 5 runs (1 to 48 atoms): 38 to 995 s each on 16 vCPUs (AMD EPYC, Intel Xeon).", "HSE06+rVV10 single point in our DFT code, started from r²SCAN+rVV10's, with searches for lower electronic states, 3 runs (48 atoms): 361 to 852 s each on 16 vCPUs (AMD EPYC, Intel Xeon).", "single points in our DFT code, with searches for lower electronic states, by r²SCAN+rVV10 (47 atoms): 72 s on 16 vCPUs (AMD EPYC).", "HSE06+rVV10 single point in our DFT code, started from r²SCAN+rVV10's, with searches for lower electronic states, 2 runs (1 to 47 atoms): 14 to 35 s each on one H200.", "r²SCAN+rVV10 relaxation of the solid metal in our DFT code (2 atoms): 13 s on 8 vCPUs (AMD EPYC)."]}